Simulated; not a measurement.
{"material": "amorphous Al₀.₉Si₀.₁O₁.₅₅ on InSb", "family": "amorphous insulators on silicon, germanium and other cubic channels", "design": {"channel": "InSb", "host": "Al", "guest": "Si", "share": 0.1, "nitrogen": 0}, "what": "one periodic stack of amorphous Al₀.₉Si₀.₁O₁.₅₅ and InSb(001), with two interfaces", "formula": "Al76In48O142Sb40Si8", "method": "A stack is periodic, with two abrupt interfaces on InSb(001), and has no native oxide, interlayer, hydrogen or fixed charge. Both of the channel's faces end in In. The insulator has just enough extra anions to take the electrons of the faces' cut bonds. The insulator was melted and quenched between the faces by the learned potential PET-MAD, with every mass set to 25 u, under restraints that keep the channel whole, its back bonds free of anions, the anions apart and the film unpolarised. Then r²SCAN relaxed it for up to about eight steps at one k-point, with the channel's inner planes held, and lined up the two sides by the potentials at their atoms. The insulator's edges are medians over 6 cells of the glass alone, which PET-MAD quenched and r²SCAN relaxed. They are from PBE0 with 1/ε∞ of exact exchange, in one snapshot of PET-MAD's zero-point and 300 K vibrations. The channel's edges are HSE06's at r²SCAN's lattice, with the valence edge raised as spin–orbit coupling raises r²SCAN's. The code is our DFT code, but for the channel's lattice and spin–orbit shift and the glass's ε∞, which are VASP's.", "check_against_measurements": {"summary": "This method failed its check, against internal photoemission from one group on 12 channels and photoemission from seven groups on silicon. Between channels, a change in the insulator's conduction edge over the channel's valence edge was 0.68 eV off (root mean square), where 0.5 was allowed and predicting no change gives 0.70. A change of insulator was 0.69 eV off for electrons, against 0.64, and 0.87 for holes, against 0.92. Without silica, both were about twice as far off as predicting no change. Against internal photoemission, the conduction edges of insulators other than silica lay 0.5 eV too low on silicon, on average, and 0.5 eV too high on germanium. Barriers for holes were 0.7 eV too high on average, and Al₂O₃'s and HfO₂'s on silicon 0.9 to 2.3 eV too high. Nine of the alloy channels weren't compared, SiGe among them. The channel's gap, which the barrier for electrons subtracts, is unchecked, as are the density, the permittivity and the bonds.", "properties": {}}, "caveats": ["The potential feels no long-range field, and it sets where the ions near the interface end up, and so the interface's dipole. Melting eight pairs again in r²SCAN moved their mean barriers by up to 0.7 eV, and the standard errors leave that out.", "A stack has a gap if r²SCAN gives it over 0.3 eV at its one k-point. The others are averaged in, and the mean is unsound if they are the majority.", "By our own rule, a cell is partly crystallised if its cations' strongest Bragg peak is over half a perfect crystal's. Glassy ones have 0.15 to 0.4 of it, and some lie between.", "The hybrid's gaps of these glasses can miss those of real films by about 2 eV either way. Silica's is 9.9 eV against a measured 8.9 (Afanas'ev and Stesmans, 2000)."], "caution": "Some of these results are doubtful; see the notes after them.", "against_photoemission": "This very pair wasn't compared. In the check's Al₂O₃ on InSb, the insulator's conduction edge over the channel's valence edge is 0.12 eV above one group's measured value, and the barrier for holes is 0.94 eV above what follows from that group's gap of the insulator. This design may miss by another amount.", "this_stack": {"electron_barrier_ev": 3.339, "hole_barrier_ev": 4.144, "r2scan_gap_at_one_k_point_ev": 0.869}, "mean_of_all_stacks": {"electron_barrier_ev": 3.342, "hole_barrier_ev": 4.142, "percent_with_a_gap": 100.0}, "partly_crystallised": false, "strongest_bragg_peak_of_the_cations": 0.151, "mean_atom_of_the_channel_faces": {"bonds_to_insulator_anions": 2.438, "bonds_to_insulator_cations": 0.688, "bonds_along_the_face": 0.0, "share_with_under_four_bonds": 0.0}, "largest_force_left_ev_angstrom": 0.084, "quench_ps": 14.1, "structure_from_learned_potential": {"lattice_angstrom": [[13.113, 0.0, 0.0], [0.0, 13.113, 0.0], [0.0, 0.0, 33.783]], "sites_fractional": [["In", 0.0728, 0.9953, 0.482], ["In", 0.2366, 0.273, 0.4835], ["In", 0.9899, 0.545, 0.4841], ["In", 0.2022, 0.7346, 0.4942], ["In", 0.4848, 0.032, 0.4939], ["In", 0.7849, 0.2508, 0.4985], ["In", 0.4578, 0.4646, 0.4639], ["In", 0.7089, 0.7372, 0.4862], ["Sb", 0.1026, 0.3926, 0.4391], ["Sb", 0.3722, 0.1422, 0.4368], ["Sb", 0.138, 0.8566, 0.4264], ["Sb", 0.3504, 0.6318, 0.4372], ["Sb", 0.64, 0.3611, 0.4409], ["Sb", 0.8899, 0.1124, 0.4447], ["Sb", 0.6099, 0.8923, 0.4436], ["Sb", 0.8562, 0.6445, 0.4341], ["In", 0.9932, 0.2466, 0.3909], ["In", 0.2601, 0.0059, 0.3877], ["In", 0.9941, 0.7476, 0.3849], ["In", 0.2426, 0.4976, 0.3881], ["In", 0.5084, 0.2494, 0.3887], ["In", 0.7512, 0.0031, 0.3924], ["In", 0.4961, 0.7511, 0.3914], ["In", 0.7468, 0.4961, 0.3891], ["Sb", 0.125, 0.125, 0.3396], ["Sb", 0.375, 0.375, 0.3396], ["Sb", 0.125, 0.625, 0.3396], ["Sb", 0.375, 0.875, 0.3396], ["Sb", 0.625, 0.125, 0.3396], ["Sb", 0.875, 0.375, 0.3396], ["Sb", 0.625, 0.625, 0.3396], ["Sb", 0.875, 0.875, 0.3396], ["In", 0.0, 0.0, 0.2911], ["In", 0.25, 0.25, 0.2911], ["In", 0.0, 0.5, 0.2911], ["In", 0.25, 0.75, 0.2911], ["In", 0.5, 0.0, 0.2911], ["In", 0.75, 0.25, 0.2911], ["In", 0.5, 0.5, 0.2911], ["In", 0.75, 0.75, 0.2911], ["Sb", 0.125, 0.375, 0.2426], ["Sb", 0.375, 0.125, 0.2426], ["Sb", 0.125, 0.875, 0.2426], ["Sb", 0.375, 0.625, 0.2426], ["Sb", 0.625, 0.375, 0.2426], ["Sb", 0.875, 0.125, 0.2426], ["Sb", 0.625, 0.875, 0.2426], ["Sb", 0.875, 0.625, 0.2426], ["In", 0.0, 0.25, 0.1941], ["In", 0.25, 0.0, 0.1941], ["In", 0.0, 0.75, 0.1941], ["In", 0.25, 0.5, 0.1941], ["In", 0.5, 0.25, 0.1941], ["In", 0.75, 0.0, 0.1941], ["In", 0.5, 0.75, 0.1941], ["In", 0.75, 0.5, 0.1941], ["Sb", 0.125, 0.125, 0.1456], ["Sb", 0.375, 0.375, 0.1456], ["Sb", 0.125, 0.625, 0.1456], ["Sb", 0.375, 0.875, 0.1456], ["Sb", 0.625, 0.125, 0.1456], ["Sb", 0.875, 0.375, 0.1456], ["Sb", 0.625, 0.625, 0.1456], ["Sb", 0.875, 0.875, 0.1456], ["In", 0.9927, 0.005, 0.096], ["In", 0.2666, 0.2335, 0.1003], ["In", 0.0121, 0.4888, 0.0984], ["In", 0.2487, 0.7522, 0.0993], ["In", 0.5031, 0.9952, 0.098], ["In", 0.7586, 0.2436, 0.0973], ["In", 0.5101, 0.4921, 0.0968], ["In", 0.76, 0.7394, 0.0965], ["Sb", 0.1608, 0.3759, 0.0555], ["Sb", 0.3723, 0.1056, 0.0489], ["Sb", 0.1228, 0.8743, 0.0511], ["Sb", 0.3805, 0.6276, 0.0567], ["Sb", 0.6539, 0.3817, 0.0486], ["Sb", 0.87, 0.1221, 0.0427], ["Sb", 0.6365, 0.8759, 0.0494], ["Sb", 0.8839, 0.6045, 0.0489], ["In", 0.0229, 0.2597, 0.0147], ["In", 0.2428, 0.9795, 0.9942], ["In", 0.042, 0.7053, 0.008], ["In", 0.2763, 0.508, 0.0001], ["In", 0.5324, 0.2246, 0.0199], ["In", 0.7056, 0.0144, 0.9918], ["In", 0.4977, 0.7566, 0.0066], ["In", 0.8263, 0.4491, 0.9909], ["Al", 0.0628, 0.8551, 0.9345], ["O", 0.5263, 0.8355, 0.5765], ["Al", 0.1639, 0.1211, 0.54], ["Al", 0.4773, 0.9625, 0.5758], ["O", 0.1439, 0.676, 0.6019], ["Al", 0.5409, 0.1725, 0.9329], ["Al", 0.88, 0.6866, 0.8277], ["Al", 0.7531, 0.867, 0.8196], ["O", 0.6764, 0.2265, 0.6917], ["O", 0.4564, 0.9809, 0.8398], ["O", 0.2471, 0.0372, 0.5623], ["O", 0.8054, 0.3212, 0.9486], ["Si", 0.0544, 0.4398, 0.8729], ["O", 0.2928, 0.2989, 0.7886], ["O", 0.2358, 0.4363, 0.7066], ["O", 0.2326, 0.7797, 0.6707], ["O", 0.5879, 0.2153, 0.6181], ["Al", 0.8664, 0.2598, 0.7819], ["Al", 0.6753, 0.5822, 0.94], ["Al", 0.9561, 0.1311, 0.8594], ["O", 0.2361, 0.232, 0.9066], ["O", 0.8171, 0.5766, 0.948], ["O", 0.3851, 0.4348, 0.8386], ["O", 0.2528, 0.7168, 0.9087], ["O", 0.68, 0.5145, 0.5516], ["O", 0.2564, 0.2142, 0.7037], ["O", 0.539, 0.4923, 0.6124], ["O", 0.1756, 0.1235, 0.4882], ["Si", 0.5803, 0.5661, 0.531], ["O", 0.2003, 0.5146, 0.7926], ["O", 0.0479, 0.6853, 0.7088], ["O", 0.9893, 0.0966, 0.6781], ["O", 0.6169, 0.1379, 0.976], ["Al", 0.6005, 0.1806, 0.5676], ["O", 0.2583, 0.8712, 0.5985], ["O", 0.8997, 0.1594, 0.9068], ["O", 0.0405, 0.0618, 0.5379], ["Al", 0.7672, 0.4971, 0.7169], ["Al", 0.5141, 0.6267, 0.7611], ["O", 0.7207, 0.8704, 0.8762], ["O", 0.4319, 0.0804, 0.9352], ["Al", 0.9504, 0.7757, 0.6874], ["Al", 0.6971, 0.3555, 0.9185], ["Si", 0.7033, 0.908, 0.6544], ["O", 0.5798, 0.6977, 0.6374], ["Si", 0.6542, 0.9645, 0.7669], ["O", 0.7323, 0.7286, 0.8265], ["Al", 0.9321, 0.2804, 0.9304], ["O", 0.6573, 0.4326, 0.7355], ["Al", 0.8465, 0.199, 0.5808], ["O", 0.9783, 0.3961, 0.9748], ["Al", 0.7372, 0.1717, 0.7318], ["O", 0.3481, 0.1249, 0.7705], ["Al", 0.8702, 0.7822, 0.5977], ["Al", 0.9837, 0.402, 0.7083], ["O", 0.0403, 0.214, 0.9553], ["O", 0.2, 0.4227, 0.9498], ["O", 0.3525, 0.3138, 0.6582], ["O", 0.0364, 0.5109, 0.7429], ["Al", 0.9953, 0.9952, 0.5793], ["O", 0.3964, 0.5247, 0.6577], ["O", 0.6644, 0.4536, 0.8134], ["O", 0.6835, 0.9822, 0.8133], ["Al", 0.2658, 0.28, 0.5975], ["O", 0.1699, 0.7287, 0.7756], ["Al", 0.7331, 0.7389, 0.7317], ["O", 0.7354, 0.7191, 0.5481], ["O", 0.3909, 0.8741, 0.9085], ["O", 0.3782, 0.3582, 0.587], ["Al", 0.0688, 0.425, 0.6231], ["Si", 0.2462, 0.7102, 0.8621], ["O", 0.9181, 0.9983, 0.8654], ["O", 0.0255, 0.5286, 0.9107], ["Al", 0.4358, 0.2358, 0.7857], ["Al", 0.8072, 0.592, 0.5628], ["O", 0.0641, 0.2957, 0.6954], ["Al", 0.4577, 0.9498, 0.944], ["O", 0.4005, 0.9121, 0.6973], ["O", 0.2403, 0.62, 0.7133], ["O", 0.698, 0.379, 0.6392], ["Al", 0.4622, 0.6036, 0.9457], ["Al", 0.4385, 0.4051, 0.6335], ["O", 0.988, 0.9602, 0.948], ["Al", 0.6309, 0.7448, 0.5875], ["Al", 0.2121, 0.8586, 0.7879], ["O", 0.9569, 0.3432, 0.7559], ["O", 0.5919, 0.9583, 0.6542], ["Al", 0.929, 0.6335, 0.9221], ["Al", 0.5214, 0.0987, 0.8502], ["Al", 0.2642, 0.4175, 0.8154], ["O", 0.8026, 0.5663, 0.8301], ["Al", 0.468, 0.9982, 0.6637], ["Al", 0.6682, 0.6051, 0.8113], ["O", 0.134, 0.6701, 0.8511], ["O", 0.9226, 0.185, 0.8171], ["O", 0.7296, 0.6174, 0.6099], ["O", 0.4913, 0.4815, 0.5277], ["O", 0.9206, 0.667, 0.5758], ["Al", 0.6691, 0.9693, 0.9063], ["Al", 0.3559, 0.916, 0.8616], ["Al", 0.136, 0.5354, 0.7082], ["O", 0.1867, 0.8541, 0.9575], ["O", 0.5803, 0.6442, 0.969], ["O", 0.3646, 0.3579, 0.4984], ["O", 0.5879, 0.9257, 0.9446], ["Al", 0.4891, 0.3947, 0.944], ["O", 0.2817, 0.1606, 0.6262], ["O", 0.1641, 0.8825, 0.5165], ["Al", 0.8724, 0.0968, 0.6483], ["O", 0.9056, 0.0861, 0.597], ["O", 0.2139, 0.0025, 0.6681], ["O", 0.0891, 0.6378, 0.5186], ["O", 0.199, 0.872, 0.7342], ["Al", 0.8997, 0.0231, 0.9192], ["Al", 0.2569, 0.3642, 0.9087], ["Si", 0.3419, 0.1916, 0.6679], ["O", 0.3996, 0.9438, 0.5332], ["Al", 0.6782, 0.4864, 0.6049], ["O", 0.7143, 0.8517, 0.7647], ["O", 0.7247, 0.2546, 0.7745], ["O", 0.0016, 0.3405, 0.8918], ["O", 0.5311, 0.3564, 0.6707], ["Si", 0.6274, 0.2816, 0.6546], ["Al", 0.9902, 0.8989, 0.8418], ["Al", 0.9494, 0.455, 0.7853], ["O", 0.8855, 0.5068, 0.5292], ["O", 0.6045, 0.0843, 0.8911], ["O", 0.0441, 0.491, 0.5787], ["Al", 0.9522, 0.6327, 0.7445], ["O", 0.6286, 0.4518, 0.9451], ["O", 0.2649, 0.8295, 0.8416], ["O", 0.375, 0.691, 0.6095], ["O", 0.4792, 0.2731, 0.9658], ["Al", 0.9248, 0.4159, 0.5672], ["O", 0.4488, 0.7293, 0.7442], ["O", 0.423, 0.4904, 0.9717], ["Al", 0.4265, 0.7437, 0.5649], ["O", 0.7342, 0.6153, 0.6951], ["O", 0.8939, 0.2923, 0.5463], ["Al", 0.1487, 0.9897, 0.8625], ["Al", 0.2668, 0.8985, 0.691], ["O", 0.4043, 0.9935, 0.618], ["O", 0.8746, 0.1801, 0.7348], ["Al", 0.5334, 0.409, 0.7187], ["Al", 0.4779, 0.6124, 0.6285], ["O", 0.0173, 0.48, 0.8308], ["Al", 0.4339, 0.5612, 0.85], ["O", 0.2064, 0.2453, 0.5526], ["O", 0.7757, 0.0006, 0.9361], ["Al", 0.4436, 0.3578, 0.5405], ["O", 0.8905, 0.8286, 0.821], ["O", 0.7634, 0.4111, 0.8808], ["O", 0.554, 0.0578, 0.5541], ["O", 0.7921, 0.9923, 0.6584], ["O", 0.8565, 0.5334, 0.7542], ["Si", 0.7735, 0.4463, 0.8367], ["O", 0.8189, 0.4579, 0.5974], ["O", 0.4332, 0.1206, 0.6812], ["O", 0.2754, 0.0238, 0.8714], ["O", 0.3361, 0.6459, 0.8423], ["O", 0.857, 0.4175, 0.6876], ["Al", 0.0105, 0.182, 0.721], ["Al", 0.8381, 0.3629, 0.6389], ["Al", 0.131, 0.157, 0.9246], ["Al", 0.6219, 0.3417, 0.7839], ["O", 0.0584, 0.4826, 0.6702], ["O", 0.1097, 0.1575, 0.7544], ["O", 0.8695, 0.7397, 0.6485], ["O", 0.3881, 0.7033, 0.9642], ["O", 0.5086, 0.3102, 0.7514], ["Al", 0.4615, 0.3217, 0.8659], ["O", 0.5801, 0.2935, 0.904], ["O", 0.5335, 0.6552, 0.5609], ["Al", 0.1955, 0.326, 0.681], ["O", 0.5295, 0.9445, 0.7604], ["O", 0.8719, 0.7375, 0.7306], ["Al", 0.2358, 0.1932, 0.7571], ["Al", 0.0743, 0.9936, 0.6639], ["O", 0.2234, 0.0757, 0.9455], ["O", 0.8527, 0.3799, 0.8121], ["O", 0.0782, 0.882, 0.8833], ["O", 0.8219, 0.2228, 0.6335], ["Al", 0.3245, 0.1239, 0.9058], ["O", 0.1809, 0.415, 0.8676], ["Al", 0.1741, 0.7402, 0.7201], ["O", 0.876, 0.6997, 0.8816], ["O", 0.3459, 0.9114, 0.7795], ["O", 0.7244, 0.8295, 0.614], ["O", 0.6918, 0.0491, 0.7373], ["Al", 0.3375, 0.5299, 0.7047], ["Al", 0.124, 0.6212, 0.8037], ["Al", 0.2719, 0.9032, 0.5463], ["O", 0.3823, 0.8949, 0.9822], ["Al", 0.0534, 0.6278, 0.5703], ["O", 0.9341, 0.8813, 0.5781], ["Al", 0.7416, 0.7388, 0.88], ["O", 0.0853, 0.1046, 0.8782], ["O", 0.5368, 0.268, 0.5392], ["O", 0.1788, 0.3497, 0.6283], ["Al", 0.2446, 0.7474, 0.6192], ["O", 0.6036, 0.6148, 0.4886], ["Al", 0.3089, 0.7986, 0.9426], ["O", 0.9984, 0.7333, 0.947], ["O", 0.0176, 0.8847, 0.6808], ["O", 0.4243, 0.1851, 0.8718], ["O", 0.6513, 0.6508, 0.7612], ["O", 0.3908, 0.3678, 0.9078], ["O", 0.7052, 0.8112, 0.687], ["Al", 0.079, 0.4781, 0.9576], ["Al", 0.4338, 0.8567, 0.7439], ["O", 0.5164, 0.1251, 0.7992], ["Al", 0.2469, 0.011, 0.614], ["O", 0.4761, 0.5576, 0.8986], ["O", 0.9827, 0.6495, 0.7957], ["Al", 0.7255, 0.6957, 0.6535], ["O", 0.4563, 0.5189, 0.7329], ["O", 0.1077, 0.9385, 0.8148], ["O", 0.1219, 0.575, 0.9893], ["O", 0.5278, 0.3028, 0.8219], ["O", 0.0966, 0.0086, 0.6131], ["Al", 0.4291, 0.0215, 0.7876], ["O", 0.7318, 0.1828, 0.5536], ["O", 0.6676, 0.6441, 0.8957], ["O", 0.322, 0.7643, 0.535], ["O", 0.5282, 0.6002, 0.8136], ["O", 0.9619, 0.349, 0.6162]]}, "structure_after_r2scan": {"lattice_angstrom": [[13.113, 0.0, 0.0], [0.0, 13.113, 0.0], [0.0, 0.0, 33.783]], "sites_fractional": [["In", 0.0684, 0.9995, 0.4793], ["In", 0.2323, 0.2766, 0.4825], ["In", 0.9862, 0.5484, 0.4829], ["In", 0.1953, 0.7409, 0.4924], ["In", 0.482, 0.0325, 0.492], ["In", 0.7776, 0.2552, 0.496], ["In", 0.4568, 0.466, 0.4612], ["In", 0.7033, 0.739, 0.483], ["Sb", 0.0983, 0.3956, 0.4386], ["Sb", 0.3698, 0.1462, 0.4364], ["Sb", 0.1353, 0.8593, 0.4238], ["Sb", 0.3477, 0.6332, 0.4373], ["Sb", 0.6372, 0.3626, 0.4399], ["Sb", 0.8857, 0.1144, 0.4446], ["Sb", 0.6052, 0.895, 0.4418], ["Sb", 0.853, 0.6463, 0.4328], ["In", 0.9917, 0.246, 0.3909], ["In", 0.2613, 0.0077, 0.3873], ["In", 0.9922, 0.7461, 0.3839], ["In", 0.2418, 0.4977, 0.388], ["In", 0.5079, 0.2489, 0.3879], ["In", 0.7513, 0.0038, 0.392], ["In", 0.4936, 0.7494, 0.3912], ["In", 0.7462, 0.4958, 0.3886], ["Sb", 0.125, 0.125, 0.3396], ["Sb", 0.375, 0.375, 0.3396], ["Sb", 0.125, 0.625, 0.3396], ["Sb", 0.375, 0.875, 0.3396], ["Sb", 0.625, 0.125, 0.3396], ["Sb", 0.875, 0.375, 0.3396], ["Sb", 0.625, 0.625, 0.3396], ["Sb", 0.875, 0.875, 0.3396], ["In", 0.0, 0.0, 0.2911], ["In", 0.25, 0.25, 0.2911], ["In", 0.0, 0.5, 0.2911], ["In", 0.25, 0.75, 0.2911], ["In", 0.5, 0.0, 0.2911], ["In", 0.75, 0.25, 0.2911], ["In", 0.5, 0.5, 0.2911], ["In", 0.75, 0.75, 0.2911], ["Sb", 0.125, 0.375, 0.2426], ["Sb", 0.375, 0.125, 0.2426], ["Sb", 0.125, 0.875, 0.2426], ["Sb", 0.375, 0.625, 0.2426], ["Sb", 0.625, 0.375, 0.2426], ["Sb", 0.875, 0.125, 0.2426], ["Sb", 0.625, 0.875, 0.2426], ["Sb", 0.875, 0.625, 0.2426], ["In", 0.0, 0.25, 0.1941], ["In", 0.25, 0.0, 0.1941], ["In", 0.0, 0.75, 0.1941], ["In", 0.25, 0.5, 0.1941], ["In", 0.5, 0.25, 0.1941], ["In", 0.75, 0.0, 0.1941], ["In", 0.5, 0.75, 0.1941], ["In", 0.75, 0.5, 0.1941], ["Sb", 0.125, 0.125, 0.1456], ["Sb", 0.375, 0.375, 0.1456], ["Sb", 0.125, 0.625, 0.1456], ["Sb", 0.375, 0.875, 0.1456], ["Sb", 0.625, 0.125, 0.1456], ["Sb", 0.875, 0.375, 0.1456], ["Sb", 0.625, 0.625, 0.1456], ["Sb", 0.875, 0.875, 0.1456], ["In", 0.9927, 0.0041, 0.0951], ["In", 0.2634, 0.2366, 0.0991], ["In", 0.0075, 0.4937, 0.0975], ["In", 0.2473, 0.7537, 0.0986], ["In", 0.5014, 0.996, 0.0967], ["In", 0.7549, 0.2474, 0.0963], ["In", 0.5076, 0.4948, 0.0964], ["In", 0.7554, 0.7441, 0.0954], ["Sb", 0.1575, 0.3801, 0.0532], ["Sb", 0.3686, 0.1074, 0.0469], ["Sb", 0.1208, 0.8739, 0.0483], ["Sb", 0.3768, 0.6276, 0.0542], ["Sb", 0.6501, 0.3841, 0.0459], ["Sb", 0.8697, 0.1255, 0.0413], ["Sb", 0.6333, 0.8783, 0.0457], ["Sb", 0.8777, 0.6064, 0.0464], ["In", 0.0202, 0.2643, 0.0111], ["In", 0.2375, 0.9833, 0.9908], ["In", 0.0354, 0.7074, 0.0052], ["In", 0.2689, 0.5096, 0.9972], ["In", 0.5276, 0.2274, 0.0169], ["In", 0.7092, 0.024, 0.9905], ["In", 0.4939, 0.7566, 0.0037], ["In", 0.8198, 0.4506, 0.9877], ["Al", 0.0566, 0.8579, 0.9312], ["O", 0.5204, 0.8408, 0.5741], ["Al", 0.1572, 0.1261, 0.5377], ["Al", 0.4718, 0.9678, 0.5741], ["O", 0.138, 0.6821, 0.5994], ["Al", 0.536, 0.1745, 0.9302], ["Al", 0.8734, 0.6915, 0.8248], ["Al", 0.7457, 0.8718, 0.8171], ["O", 0.6687, 0.2321, 0.6888], ["O", 0.4499, 0.9847, 0.8364], ["O", 0.241, 0.0432, 0.56], ["O", 0.7995, 0.324, 0.9445], ["Si", 0.0489, 0.4436, 0.8694], ["O", 0.2872, 0.303, 0.7858], ["O", 0.228, 0.4414, 0.7034], ["O", 0.2254, 0.7858, 0.6682], ["O", 0.5807, 0.221, 0.6153], ["Al", 0.8589, 0.2649, 0.7788], ["Al", 0.6695, 0.5838, 0.9367], ["Al", 0.9501, 0.1357, 0.8559], ["O", 0.2298, 0.2348, 0.9023], ["O", 0.8116, 0.5787, 0.9446], ["O", 0.3788, 0.4388, 0.8352], ["O", 0.2479, 0.719, 0.9057], ["O", 0.6729, 0.5197, 0.5492], ["O", 0.2493, 0.2205, 0.7009], ["O", 0.5309, 0.5003, 0.6101], ["O", 0.1703, 0.1274, 0.4858], ["Si", 0.5741, 0.5712, 0.5281], ["O", 0.1947, 0.5179, 0.7885], ["O", 0.0399, 0.6923, 0.7063], ["O", 0.9814, 0.1037, 0.6751], ["O", 0.6125, 0.1405, 0.973], ["Al", 0.5936, 0.186, 0.565], ["O", 0.2506, 0.8776, 0.5963], ["O", 0.8947, 0.1638, 0.9032], ["O", 0.0341, 0.0674, 0.5353], ["Al", 0.7592, 0.504, 0.714], ["Al", 0.5064, 0.6318, 0.7587], ["O", 0.7142, 0.8748, 0.8733], ["O", 0.4261, 0.0835, 0.9313], ["Al", 0.9429, 0.783, 0.6858], ["Al", 0.6905, 0.3576, 0.9152], ["Si", 0.6957, 0.9144, 0.6515], ["O", 0.5717, 0.7041, 0.635], ["Si", 0.6471, 0.9692, 0.7641], ["O", 0.725, 0.7334, 0.8239], ["Al", 0.9273, 0.2849, 0.9272], ["O", 0.65, 0.4379, 0.7316], ["Al", 0.8391, 0.2062, 0.5782], ["O", 0.972, 0.3982, 0.9705], ["Al", 0.7291, 0.1767, 0.7289], ["O", 0.3409, 0.129, 0.7671], ["Al", 0.8656, 0.7897, 0.5967], ["Al", 0.9756, 0.4084, 0.7051], ["O", 0.0353, 0.2172, 0.9517], ["O", 0.1931, 0.425, 0.9457], ["O", 0.345, 0.3192, 0.6548], ["O", 0.0284, 0.5162, 0.7396], ["Al", 0.9884, 0.003, 0.577], ["O", 0.3877, 0.5307, 0.6555], ["O", 0.6579, 0.4591, 0.8091], ["O", 0.677, 0.9873, 0.8103], ["Al", 0.2597, 0.2859, 0.5952], ["O", 0.1635, 0.7323, 0.7727], ["Al", 0.7248, 0.7441, 0.7289], ["O", 0.7273, 0.7229, 0.5445], ["O", 0.3846, 0.8771, 0.9047], ["O", 0.3716, 0.3647, 0.5843], ["Al", 0.0613, 0.4309, 0.6201], ["Si", 0.2405, 0.7127, 0.8592], ["O", 0.9114, 0.0032, 0.8618], ["O", 0.0194, 0.5317, 0.9069], ["Al", 0.4282, 0.2405, 0.7831], ["Al", 0.8002, 0.599, 0.5606], ["O", 0.0554, 0.3018, 0.692], ["Al", 0.4514, 0.9524, 0.9405], ["O", 0.3929, 0.9176, 0.6947], ["O", 0.232, 0.6253, 0.71], ["O", 0.6898, 0.385, 0.6358], ["Al", 0.4562, 0.6058, 0.9427], ["Al", 0.4306, 0.4119, 0.6309], ["O", 0.982, 0.9635, 0.9439], ["Al", 0.6247, 0.7485, 0.5846], ["Al", 0.2047, 0.8623, 0.7854], ["O", 0.9483, 0.3487, 0.7524], ["O", 0.5839, 0.9642, 0.6505], ["Al", 0.9225, 0.6369, 0.919], ["Al", 0.5151, 0.1019, 0.8472], ["Al", 0.258, 0.4221, 0.8124], ["O", 0.796, 0.5711, 0.8267], ["Al", 0.4603, 0.0037, 0.6613], ["Al", 0.6611, 0.611, 0.8085], ["O", 0.1292, 0.6705, 0.848], ["O", 0.9159, 0.1888, 0.8134], ["O", 0.7203, 0.6264, 0.6068], ["O", 0.4856, 0.4861, 0.5247], ["O", 0.9135, 0.6747, 0.574], ["Al", 0.6626, 0.9729, 0.9041], ["Al", 0.3496, 0.9187, 0.858], ["Al", 0.1286, 0.5404, 0.7052], ["O", 0.1809, 0.8587, 0.9533], ["O", 0.5749, 0.6444, 0.9662], ["O", 0.3599, 0.3627, 0.4954], ["O", 0.5807, 0.9275, 0.9412], ["Al", 0.4823, 0.3971, 0.9412], ["O", 0.2737, 0.1658, 0.6237], ["O", 0.1597, 0.8895, 0.5137], ["Al", 0.8647, 0.1042, 0.6456], ["O", 0.8985, 0.0938, 0.5943], ["O", 0.2064, 0.0085, 0.6658], ["O", 0.0814, 0.6446, 0.5168], ["O", 0.1917, 0.8771, 0.7317], ["Al", 0.8935, 0.0277, 0.9157], ["Al", 0.2509, 0.3667, 0.9049], ["Si", 0.3346, 0.1975, 0.6653], ["O", 0.3938, 0.9493, 0.5313], ["Al", 0.6696, 0.494, 0.6025], ["O", 0.7064, 0.8564, 0.7619], ["O", 0.7174, 0.2596, 0.7714], ["O", 0.9963, 0.3436, 0.8879], ["O", 0.5233, 0.3622, 0.6678], ["Si", 0.6196, 0.2875, 0.6519], ["Al", 0.983, 0.9037, 0.8384], ["Al", 0.9417, 0.4601, 0.7823], ["O", 0.8777, 0.5146, 0.5269], ["O", 0.5983, 0.0876, 0.888], ["O", 0.0366, 0.4977, 0.5758], ["Al", 0.9446, 0.6385, 0.7419], ["O", 0.6217, 0.4532, 0.9418], ["O", 0.2576, 0.8319, 0.8385], ["O", 0.368, 0.6972, 0.6069], ["O", 0.4742, 0.2751, 0.9627], ["Al", 0.9162, 0.4234, 0.5648], ["O", 0.4419, 0.7342, 0.741], ["O", 0.4153, 0.4928, 0.9683], ["Al", 0.4204, 0.7496, 0.5624], ["O", 0.7268, 0.6221, 0.6921], ["O", 0.8844, 0.3004, 0.5434], ["Al", 0.1423, 0.992, 0.8595], ["Al", 0.2591, 0.9045, 0.6886], ["O", 0.3966, 0.9994, 0.6156], ["O", 0.8662, 0.1858, 0.7313], ["Al", 0.5258, 0.414, 0.716], ["Al", 0.4693, 0.6192, 0.6271], ["O", 0.0116, 0.4832, 0.8271], ["Al", 0.4273, 0.5642, 0.8472], ["O", 0.2012, 0.2508, 0.5499], ["O", 0.77, 0.0056, 0.9332], ["Al", 0.4372, 0.3631, 0.5379], ["O", 0.8833, 0.8332, 0.8176], ["O", 0.7533, 0.4157, 0.8771], ["O", 0.5486, 0.0625, 0.5519], ["O", 0.784, 0.9992, 0.6547], ["O", 0.849, 0.5392, 0.7511], ["Si", 0.7659, 0.4512, 0.8332], ["O", 0.8116, 0.4674, 0.5952], ["O", 0.4264, 0.1267, 0.6782], ["O", 0.2691, 0.0263, 0.8676], ["O", 0.3304, 0.6494, 0.8388], ["O", 0.849, 0.4249, 0.6845], ["Al", 0.0025, 0.1888, 0.7181], ["Al", 0.8299, 0.3703, 0.636], ["Al", 0.1253, 0.16, 0.9209], ["Al", 0.6141, 0.3462, 0.781], ["O", 0.0509, 0.4893, 0.667], ["O", 0.1028, 0.1639, 0.7509], ["O", 0.8626, 0.7463, 0.6467], ["O", 0.3838, 0.7071, 0.9607], ["O", 0.5013, 0.315, 0.7485], ["Al", 0.4565, 0.3237, 0.8633], ["O", 0.5738, 0.295, 0.9005], ["O", 0.5271, 0.6616, 0.5571], ["Al", 0.1869, 0.3311, 0.6781], ["O", 0.5225, 0.9496, 0.7573], ["O", 0.8636, 0.7433, 0.7282], ["Al", 0.2291, 0.1984, 0.7545], ["Al", 0.0668, 0.0009, 0.6615], ["O", 0.218, 0.0787, 0.9415], ["O", 0.8458, 0.3845, 0.809], ["O", 0.0705, 0.8843, 0.8796], ["O", 0.8141, 0.2302, 0.6307], ["Al", 0.3182, 0.1266, 0.9021], ["O", 0.1755, 0.4184, 0.8636], ["Al", 0.1671, 0.7455, 0.7175], ["O", 0.8694, 0.7034, 0.8785], ["O", 0.3389, 0.9156, 0.7769], ["O", 0.7181, 0.8345, 0.6114], ["O", 0.685, 0.0534, 0.7341], ["Al", 0.3294, 0.535, 0.7027], ["Al", 0.1183, 0.6238, 0.8006], ["Al", 0.2658, 0.9094, 0.5444], ["O", 0.3747, 0.8982, 0.9782], ["Al", 0.0461, 0.6348, 0.5684], ["O", 0.9277, 0.8887, 0.5765], ["Al", 0.735, 0.7431, 0.8775], ["O", 0.0794, 0.1079, 0.8743], ["O", 0.5296, 0.2723, 0.5362], ["O", 0.1706, 0.3548, 0.6253], ["Al", 0.2381, 0.7539, 0.6169], ["O", 0.5985, 0.6165, 0.4851], ["Al", 0.3035, 0.8023, 0.9395], ["O", 0.9922, 0.7363, 0.944], ["O", 0.0095, 0.8919, 0.678], ["O", 0.4166, 0.1879, 0.8676], ["O", 0.6433, 0.6565, 0.7584], ["O", 0.3847, 0.37, 0.9046], ["O", 0.6968, 0.8182, 0.6842], ["Al", 0.0729, 0.4808, 0.9539], ["Al", 0.4265, 0.8616, 0.7412], ["O", 0.5091, 0.13, 0.7962], ["Al", 0.2399, 0.0178, 0.6117], ["O", 0.4702, 0.56, 0.8955], ["O", 0.9761, 0.6538, 0.793], ["Al", 0.7173, 0.7031, 0.6509], ["O", 0.4485, 0.5238, 0.7304], ["O", 0.101, 0.9427, 0.8114], ["O", 0.1149, 0.5774, 0.9858], ["O", 0.5219, 0.3078, 0.819], ["O", 0.0893, 0.0171, 0.6107], ["Al", 0.4217, 0.0265, 0.7848], ["O", 0.7247, 0.1886, 0.5508], ["O", 0.6616, 0.6474, 0.8927], ["O", 0.3158, 0.7704, 0.5326], ["O", 0.5216, 0.6051, 0.8109], ["O", 0.9536, 0.3561, 0.6131]]}, "definitions": "The barrier for holes is the channel's valence edge less the insulator's, and that for electrons is the insulator's conduction edge less the channel's. By our own rule, the glass's valence edge passes over one filled level for every 20 anions, which in oxides usually puts it 0.2 to 0.7 eV under the highest, and with nitrogen can put it further. Its conduction edge passes over up to as many empty levels that are spread over fewer than ten atoms.", "notes_on_the_results": {"caveats": ["The channel has next to no gap in this calculation, and any that the real one has would lower the barrier for electrons."]}, "run_times": ["r²SCAN and HSE06 on the channel's crystal in our DFT code (8 atoms): 59 s on 16 vCPUs (AMD EPYC).", "melt, quench and vibrations of the glass with PET-MAD, 6 runs (125 atoms): 2,697 to 4,099 s each on 4 vCPUs (AMD EPYC).", "r²SCAN relaxation of the glass in our DFT code, 6 runs (125 atoms): 99 to 333 s each on 16 vCPUs (AMD EPYC, Intel Xeon).", "levels of the glass in our DFT code, once with HSE06 and twice with dielectric-dependent PBE0, 6 runs (125 atoms): 133 to 356 s each on 16 vCPUs (AMD EPYC, Intel Xeon).", "melt and quench of the insulator on the channel with PET-MAD, 10 runs (314 atoms): 1,057 to 1,584 s each on 16 vCPUs (AMD EPYC, Intel Xeon).", "r²SCAN relaxation of the stack in our DFT code, 10 runs (314 atoms): 298 to 627 s each on 16 vCPUs (AMD EPYC, Intel Xeon)."]}